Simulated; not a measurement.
{"formula": "CuNiAuO4", "space_group": "Imma", "property": "magnetic moments under pressure", "method": {"name": "r²SCAN+U (U = 2.4 eV on Ni), from cells of slightly less and more volume with the shape and atoms relaxed, at 0 K", "program": "dft", "known_error": "In our tests of r²SCAN on three strongly magnetic metals, the net moment's fall with pressure was within 12% of the measured one in two of them, but three times too small in YFe₂, and in 29 crystals whose d ln m/d ln V was 1 or more, another meta-GGA found no magnetic order in half, and typically differed by a factor of two in the rest."}, "notes": ["The values leave out spin–orbit coupling.", "The remaining notes are on the crystal's structure and ground state.", "r²SCAN binds monovalent Cu in oxides too weakly against divalent Cu and the metal, by about 0.1 eV for each Cu atom in our test against measurement. So it makes Cu₂O unstable against CuO and Cu, though the real one is stable.", "r²SCAN+U can choose the wrong magnetic order, or give one to a crystal that really has none."], "caution": "The crystal's structure or ground state is in some doubt; see the notes after the results.", "structure": {"cell": {"a": 5.884, "b": 6.233, "c": 8.508}, "sites": [["Cu", "4e", 0, 0.25, 0.6426], ["Ni", "4c", 0.25, 0.25, 0.25], ["Au", "4a", 0, 0, 0], ["O", "8h", 0, 0.0235, 0.2378], ["O", "8i", 0.2379, 0.25, 0.0009]], "relaxed_in": "r²SCAN+U (U = 2.4 eV on Ni)", "starting_structure": "a calculated one from the Alexandria database"}, "values": {"log_moment_slope_with_log_volume": -0.09, "hydrostatic_bulk_modulus_GPa": 162}, "ground_state": {"method": "r²SCAN+U", "program": "dft", "energy_above_hull_meV_per_atom": 145, "magnetic_order": "ferromagnetic", "kind_of_order_is_decided_in_this_method": false}, "notes_on_the_results": {"notes": ["With 2% less and more volume (steps of 0.02 in ln V), and the shape and atoms relaxed, in the same magnetic order, the pressure changes by +3.40 and −3.09 GPa, which is a bulk modulus of 162 GPa. Each 1% of volume changes a by 0.40%, b by 0.23% and c by 0.37%.", "The integral of the spin density's size, which is 0.33 μB per atom, changes by +0.13% when squeezed and by −0.21% when stretched, so d ln m/d ln V is −0.09. The net moment changes by +0.007 and −0.008 μB per formula unit.", "The remaining notes are on the crystal's structure and ground state.", "The magnetic order is undecided, since the lowest states are too close to rank with confidence.", "The crystal comes out as a metal with its U, which suits insulators: a U favours moments, and an order of charges or orbitals that would open a gap can be missed."]}, "run_times": {"this_property": ["r²SCAN+U relaxation in a fixed cell, 8 runs (14 atoms, 576 k-points, spin-polarised): from 25 s (2 steps) to 56 s (5 steps) on 16 vCPUs (AMD EPYC), summing to 5.7 min."]}}